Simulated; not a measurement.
{"formula": "Ti2ON2", "space_group": "P1", "property": "relaxed structure and formation energy", "method": {"name": "r²SCAN", "program": "dft", "known_error": "On compounds other than oxides and halides in our tests, it missed measured formation enthalpies by 0.06 eV per atom and volumes by 1.6% on average. Its competing phases and elements may have used any of our builds. Put on one zero, their energies agreed within 0.13 meV per atom in nine of ten, but about one magnetic run in fifty ended in another state."}, "notes": ["A learned potential took the relaxation's first steps, and DFT finished it. No distortion of lower symmetry was looked for, except any that an order of spins or orbitals brings, so the crystal may be unstable against one.", "The hull is built from a list of measured and predicted phases of these elements, in the same method. Most of those were relaxed by a learned potential and then loosely by DFT, which in a few left the potential's cell as it was.", "In our tests the cohesive energies of 22 transition metals missed by 0.4 eV per atom on average, and a compound carries its elements' errors in proportion.", "A label such as Ti1 counts that element's sites, in the structure's order.", "The formation energy is relative to ω-Ti (lower in r²SCAN than its usual form), O₂ molecules and N₂ molecules.", "The gap in r²SCAN is typically 20 to 30% too narrow, by our tests."], "values": {"formation_energy_eV_per_atom": -2.13, "energy_above_hull_meV_per_atom": 62, "cohesive_energy_eV_per_atom": 6.49, "band_gap_eV": 1.3, "gap_is_direct": true, "least_direct_gap_eV": 1.3, "density_g_per_cm3": 4.43, "volume_Å3_per_atom": 10.48, "magnetic_order": "none", "dimensions_of_bonding": 3, "is_polar": true, "nearest_neighbours_Å": {"Ti–N": 1.93, "Ti–O": 1.94}, "neighbours": {"Ti1, Ti8, Ti10, Ti12, Ti15 and Ti16": "4 N at 1.94 to 2.10 Å and 2 O at 2.03 to 2.16 Å", "Ti2, Ti3, Ti5 and Ti7": "3 O at 1.94 to 2.10 Å and 3 N at 1.93 to 2.07 Å", "Ti4, Ti6, Ti9, Ti11 and Ti14": "5 N at 1.96 to 2.13 Å and 1 O at 2.08 to 2.16 Å", "Ti13": "3 N (1 at 1.95, 1 at 1.96 and 1 at 1.97 Å) and 3 O (1 at 2.07, 1 at 2.08 and 1 at 2.09 Å) [TiN₃O₃ octahedron, angles 82 to 102°]", "O1, O2, O3, O4, O5, O6, O7 and O8": "4 Ti at 1.94 to 2.16 Å", "N1, N2, N3, N4, N5, N6, N7, N8, N9, N10, N11, N12, N13, N14, N15 and N16": "4 Ti at 1.93 to 2.13 Å"}, "shortest_distances_of_other_pairs_Å": {"Ti–Ti": 2.94}, "lowest_mixture_of_other_formulas": [{"formula": "Ti8N9", "space_group": "P-1", "share_of_atoms": 0.637, "formation_energy_eV_per_atom": -1.872, "structure_is_from": "our own calculations"}, {"formula": "TiO2", "space_group": "I4_1/amd", "share_of_atoms": 0.3, "formation_energy_eV_per_atom": -3.326, "structure_is_from": "the Materials Project"}, {"formula": "N2", "space_group": "Pa-3", "share_of_atoms": 0.062, "formation_energy_eV_per_atom": -0.016, "structure_is_from": "the Materials Project"}], "energy_above_that_mixture_meV_per_atom": 62}, "structure": {"cell": {"a": 8.143, "b": 8.175, "c": 8.167, "alpha": 109.55, "beta": 109.39, "gamma": 109.35}, "sites": [["Ti", "1a", 0, 0, 0], ["Ti", "1a", 0.0022, 0.4994, 0.4914], ["Ti", "1a", 0.0525, 0.825, 0.2823], ["Ti", "1a", 0.2166, 0.5393, 0.2371], ["Ti", "1a", 0.2604, 0.2831, 0.5305], ["Ti", "1a", 0.2639, 0.7878, 0.0322], ["Ti", "1a", 0.2902, 0.0339, 0.832], ["Ti", "1a", 0.4685, 0.7437, 0.7937], ["Ti", "1a", 0.4992, 0.5727, 0.0756], ["Ti", "1a", 0.5132, 0.0814, 0.5757], ["Ti", "1a", 0.5366, 0.3199, 0.2713], ["Ti", "1a", 0.7007, 0.5279, 0.7406], ["Ti", "1a", 0.7392, 0.7871, 0.5351], ["Ti", "1a", 0.7617, 0.2976, 0.0479], ["Ti", "1a", 0.7959, 0.0402, 0.3249], ["Ti", "1a", 0.9592, 0.2545, 0.7948], ["O", "1a", 0.0288, 0.2976, 0.5841], ["O", "1a", 0.0298, 0.0158, 0.7545], ["O", "1a", 0.2434, 0.0549, 0.5768], ["O", "1a", 0.2552, 0.5114, 0.4909], ["O", "1a", 0.5214, 0.0107, 0.7933], ["O", "1a", 0.7945, 0.7778, 0.303], ["O", "1a", 0.8029, 0.561, 0.5428], ["O", "1a", 0.9755, 0.735, 0.9973], ["N", "1a", 0.0181, 0.0579, 0.2618], ["N", "1a", 0.2046, 0.7457, 0.7585], ["N", "1a", 0.2149, 0.5114, 0.9841], ["N", "1a", 0.2892, 0.0603, 0.082], ["N", "1a", 0.2987, 0.8267, 0.3093], ["N", "1a", 0.4771, 0.2761, 0.4864], ["N", "1a", 0.481, 0.5566, 0.3146], ["N", "1a", 0.4863, 0.5104, 0.805], ["N", "1a", 0.5148, 0.3232, 0.0215], ["N", "1a", 0.5309, 0.8368, 0.0745], ["N", "1a", 0.7068, 0.0121, 0.5272], ["N", "1a", 0.7148, 0.7983, 0.7696], ["N", "1a", 0.7462, 0.2386, 0.2622], ["N", "1a", 0.766, 0.3393, 0.8104], ["N", "1a", 0.9774, 0.5637, 0.2741], ["N", "1a", 0.987, 0.2443, 0.0403]], "relaxed_in": "r²SCAN", "before_relaxation": {"source": "a calculated one from the Materials Project", "space_group": "P1", "cell": {"a": 8.202, "b": 8.229, "c": 8.232, "alpha": 109.58, "beta": 109.35, "gamma": 109.37}, "sites": [["Ti", "1a", 0, 0, 0], ["Ti", "1a", 0.003, 0.5, 0.4925], ["Ti", "1a", 0.0533, 0.8278, 0.2829], ["Ti", "1a", 0.2159, 0.5409, 0.2373], ["Ti", "1a", 0.2609, 0.284, 0.5322], ["Ti", "1a", 0.2649, 0.7893, 0.0335], ["Ti", "1a", 0.2915, 0.0358, 0.8347], ["Ti", "1a", 0.4672, 0.7439, 0.7941], ["Ti", "1a", 0.4988, 0.5747, 0.0771], ["Ti", "1a", 0.5134, 0.0833, 0.5775], ["Ti", "1a", 0.5372, 0.322, 0.2722], ["Ti", "1a", 0.6993, 0.5288, 0.7402], ["Ti", "1a", 0.7394, 0.7882, 0.5362], ["Ti", "1a", 0.7631, 0.3009, 0.0506], ["Ti", "1a", 0.797, 0.0419, 0.3268], ["Ti", "1a", 0.9579, 0.2547, 0.7968], ["O", "1a", 0.0276, 0.299, 0.5854], ["O", "1a", 0.0303, 0.0177, 0.7575], ["O", "1a", 0.2432, 0.056, 0.5784], ["O", "1a", 0.2557, 0.5129, 0.4918], ["O", "1a", 0.5203, 0.0111, 0.794], ["O", "1a", 0.7948, 0.7797, 0.303], ["O", "1a", 0.8024, 0.5617, 0.5433], ["O", "1a", 0.9737, 0.7365, 0.9976], ["N", "1a", 0.0193, 0.061, 0.2632], ["N", "1a", 0.2032, 0.746, 0.7593], ["N", "1a", 0.2137, 0.5117, 0.9841], ["N", "1a", 0.2899, 0.0618, 0.0841], ["N", "1a", 0.2995, 0.829, 0.3091], ["N", "1a", 0.4764, 0.2765, 0.4861], ["N", "1a", 0.4806, 0.5584, 0.3153], ["N", "1a", 0.4859, 0.5109, 0.8062], ["N", "1a", 0.5147, 0.3253, 0.0226], ["N", "1a", 0.531, 0.8388, 0.0753], ["N", "1a", 0.7064, 0.0128, 0.5284], ["N", "1a", 0.7133, 0.799, 0.7693], ["N", "1a", 0.7458, 0.2393, 0.2621], ["N", "1a", 0.765, 0.3407, 0.8115], ["N", "1a", 0.9785, 0.5669, 0.2761], ["N", "1a", 0.9861, 0.2456, 0.0424]]}}, "notes_on_the_results": {"notes": ["Through its 1 to 3 O and 3 to 5 N, each Ti shares edges with 6 Ti, and corners with 6 Ti (Ti–N/O–Ti 122 to 133°).", "The TiO₂ in the mixture lies 14 meV per atom below its usual form, which is in space group P4_2/mnm (COD 9001681).", "Another structure of this formula, one from the Materials Project in space group P1 too, lies 3 meV per atom below the crystal, which counts as a tie, and has nearly the same volume.", "No moments survive from a start with parallel spins.", "The band gap is direct, at Γ."]}, "run_times": {"relaxation_and_ground_state": ["The learned potential PET-MAD, first guess at the structure, which DFT may not use (40 atoms): 17 s on 4 vCPUs (Intel Xeon).", "r²SCAN single point, 2 runs (40 atoms): 23 s (3×3×3 k-mesh, spin-polarised) and 36 s (96 k-points) on 16 vCPUs (AMD EPYC).", "r²SCAN relaxation (40 atoms, 3×3×3 k-mesh, 5 steps): 27 s on 16 vCPUs (AMD EPYC).", "r²SCAN single point with band energies, 2 runs (40 atoms, 3×3×3 k-mesh): 22 s (bands at 9 k-points) and 60 s (bands at 133 k-points) on 16 vCPUs.", "Together these used 46 vCPU-minutes."]}}